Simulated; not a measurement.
{"formula": "AuSeO3", "space_group": "P-1", "property": "Seebeck coefficient against doping and temperature", "of": {"carriers": "holes"}, "method": {"name": "Boltzmann equation at a constant relaxation time, on r²SCAN's bands with spin–orbit coupling and without rVV10", "program": "The DFT code and BoltzTraP2 26.3.1", "known_error": "In our only tests with gaps over 1 eV in r²SCAN, on three oxides and TiCoSb, whose gaps reach 2.2 eV, it fell short of all 14 measured coefficients, typically by a third."}, "notes": ["BoltzTraP2 interpolated the bands from 283 k-points that symmetry leaves distinct, and misses further points near the edges by about 1 meV.", "Each mass is that of one parabolic band with as many holes and the same conductivity or Seebeck coefficient. Those are of the holes alone, and count the undoped crystal's own among them.", "The values without an axis are for grains of all orientations side by side. In so low a symmetry the axes are the conductivity's principal ones, which are found anew at each doping and temperature.", "While one sign of carrier conducts, the coefficient depends on how the relaxation time changes with energy, and not on its length. The second set of values has scattering in proportion to the density of states, which in doped crystals missed measurements by more, nearly always falling short, and sometimes had the wrong sign.", "The highest power factor is sought among the dopings of 10¹⁷ to 10²¹ per cm³ that give the coefficient the carriers' own sign, and leave the Fermi level within 0.5 eV of the gap.", "Doping only moves the Fermi level in the static crystal's bands, which is crude at 10²¹ per cm³. Phonon drag and polarons are left out, and whether the crystal can be so doped or so heated isn't calculated.", "The remaining notes are on the crystal's structure and ground state.", "In our tests on compounds of Rh, Ir, Pd, Pt or Au with oxygen or a halogen, the gap in r²SCAN+rVV10 was typically 30 to 50% narrower than HSE06's, which may itself be too wide.", "With spin–orbit coupling a gap in r²SCAN+rVV10 is usually too narrow, so it needn't be nearer the real one than the gap without."], "caution": "Some of these results are doubtful; see the notes after them.", "values": {"net_doping_per_cm3": [1e+18, 1e+19, 1e+20, 1e+21], "seebeck_coefficient_microvolt_per_K": {"300 K": [698, 500, 303, 125], "600 K": [768, 569, 371, 175], "900 K": [442, 588, 396, 195]}, "seebeck_coefficient_with_scattering_by_density_of_states_microvolt_per_K": {"300 K": [653, 454, 258, 71], "600 K": [721, 523, 325, 129], "900 K": [362, 552, 361, 162]}, "seebeck_coefficient_by_axis_microvolt_per_K": {"best conducting": {"300 K": [696, 497, 300, 123], "600 K": [768, 570, 372, 178], "900 K": [640, 595, 399, 199]}, "second": {"300 K": [709, 510, 314, 131], "600 K": [768, 569, 371, 168], "900 K": [400, 581, 389, 186]}, "third": {"300 K": [689, 490, 295, 123], "600 K": [759, 561, 363, 166], "900 K": [-288, 523, 388, 188]}}, "conductivity_over_relaxation_time_1e18_per_ohm_m_s": {"300 K": [0.0076, 0.076, 0.75, 6.6], "600 K": [0.0054, 0.054, 0.53, 4.8], "900 K": [0.0061, 0.039, 0.38, 3.5]}, "conductivity_over_relaxation_time_by_axis_1e18_per_ohm_m_s": {"best conducting": {"300 K": [0.016, 0.16, 1.6, 14], "600 K": [0.011, 0.11, 1.1, 9.9], "900 K": [0.011, 0.081, 0.8, 7.3]}, "second": {"300 K": [0.0054, 0.054, 0.54, 4.9], "600 K": [0.0041, 0.041, 0.4, 3.6], "900 K": [0.0046, 0.029, 0.28, 2.5]}, "third": {"300 K": [0.0014, 0.014, 0.14, 1.2], "600 K": [0.00095, 0.0095, 0.094, 0.82], "900 K": [0.0027, 0.0068, 0.064, 0.57]}}, "undoped_seebeck_coefficient_microvolt_per_K": {"600 K": -99, "900 K": -55}, "undoped_seebeck_coefficient_with_scattering_by_density_of_states_microvolt_per_K": {"600 K": -265, "900 K": -133}, "undoped_seebeck_coefficient_by_axis_microvolt_per_K": {"best conducting": {"600 K": -219, "900 K": -124}, "second": {"600 K": -3, "900 K": -3}, "third": {"600 K": 61, "900 K": 50}}, "undoped_conductivity_over_relaxation_time_1e18_per_ohm_m_s": {"600 K": 6.1e-05, "900 K": 0.0049}, "undoped_conductivity_over_relaxation_time_by_axis_1e18_per_ohm_m_s": {"best conducting": {"600 K": 9.4e-05, "900 K": 0.0076}, "second": {"600 K": 5.2e-05, "900 K": 0.0041}, "third": {"600 K": 3.8e-05, "900 K": 0.003}}, "undoped_carriers_of_each_sign_per_cm3": {"600 K": 5200000000000000.0, "900 K": 5.9e+17}, "fermi_level_below_the_valence_band_top_eV": {"300 K": [-0.15, -0.09, -0.03, 0.05], "600 K": [-0.36, -0.24, -0.12, 0.01], "900 K": [-0.57, -0.41, -0.23, -0.04]}, "conductivity_mass_in_electron_masses": {"300 K": [3.7, 3.7, 3.8, 4.2], "600 K": [5.2, 5.2, 5.3, 5.9], "900 K": [7.3, 7.3, 7.4, 8.2]}, "seebeck_mass_in_electron_masses": {"300 K": [4.9, 4.9, 4.9, 4.7], "600 K": [4.2, 4.2, 4.1, 3.8], "900 K": [3.4, 3.4, 3.4, 3.1]}, "highest_power_factor_over_relaxation_time_1e10_W_per_m_K2_s": {"300 K": 11, "600 K": 15, "900 K": 13}, "doping_at_that_power_factor_per_cm3": {"300 K": 6e+20, "600 K": 9e+20, "900 K": 1e+21}, "seebeck_coefficient_at_that_power_factor_microvolt_per_K": {"300 K": 159, "600 K": 188, "900 K": 199}, "gap_of_these_bands_eV": 1.25}, "structure": {"cell": {"a": 4.481, "b": 4.754, "c": 7.35, "alpha": 80.81, "beta": 79.92, "gamma": 87.64}, "sites": [["Au", "1a", 0, 0, 0], ["Au", "1b", 0, 0, 0.5], ["Se", "2i", 0.4573, 0.6063, 0.2477], ["O", "2i", 0.1781, 0.6284, 0.1081], ["O", "2i", 0.265, 0.663, 0.4571], ["O", "2i", 0.3893, 0.0554, 0.8208]], "relaxed_in": "r²SCAN+rVV10", "starting_structure": "a calculated one from the Alexandria database"}, "ground_state": {"method": "r²SCAN+rVV10", "program": "dft", "energy_above_hull_meV_per_atom": 33, "magnetic_order": "none"}, "notes_on_the_results": {"notes": ["The undoped crystal's own electrons and holes change the coefficient by 10 μV/K or more up to 10¹⁸ per cm³ at 900 K, and the second set's often at heavier doping and lower temperature too. Those values hang on the gap, and on giving electrons and holes the same relaxation time. r²SCAN usually makes a gap too narrow. HSE06 gives these bands a gap of 2.17 eV.", "The bands have a gap of 1.25 eV, against a gap of 1.39 eV without spin–orbit coupling.", "Within 0.3 eV of their top, the valence bands have maxima at the zone-boundary point k = (0.5, 0, 0) (one valley) and at the zone-boundary point k = (0, 0.5, 0) (one valley, 0.06 eV lower). Here k is in the reciprocal axes of the conventional cell. Valleys with a barrier of under 15 meV between them count as one.", "The undoped values hang on the gap, and the coefficient above all on the assumption that electrons and holes have the same relaxation time. At 600 K they hold only for a perfect crystal, since a real one's defects can outnumber so few carriers. At 600 K the coefficient can be tens of μV/K off, since the sums count no state over 18 kT from the Fermi level. At 300 K the gap is too wide for the sums to give them.", "The remaining notes are on the crystal's structure and ground state.", "The crystal's relaxation moved far from the starting structure.", "Learned potentials relaxed some other structures of this formula and put them higher, and DFT didn't calculate them, so one may still be lower."]}, "run_times": {"this_property": ["r²SCAN single point (10 atoms, 72 k-points): 12 s on 4 vCPUs (AMD EPYC).", "r²SCAN single point (10 atoms, 280 k-points): 10 s on 16 vCPUs (AMD EPYC).", "r²SCAN single point with band energies (10 atoms, 72 k-points, bands at 239 k-points): 7 s on 16 vCPUs (AMD EPYC).", "r²SCAN single point with band energies (10 atoms, 72 k-points, bands at 67 k-points): 24 s on 4 vCPUs (AMD EPYC).", "r²SCAN+SOC single point with band energies, 2 runs (10 atoms, 72 k-points): 25 s (bands at 182 k-points) and 34 s (bands at 141 k-points) on 16 vCPUs (Intel Xeon).", "BoltzTraP2, band interpolation and Boltzmann transport (10 atoms, 5 bands, 283 irreducible k-points): 5 s on 4 vCPUs (AMD EPYC).", "BoltzTraP2, band interpolation and search for valleys (10 atoms, 5 bands, 283 irreducible k-points): 3 s on 4 vCPUs (AMD EPYC).", "Together these used 23 vCPU-minutes."]}}